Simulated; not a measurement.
{"reaction": "GaH(NMe2)2 → GaH(NMe2) + NMe2", "what": "Loss of NMe2 from bis(dimethylamido)hydridogallium as a radical, in the gas", "ligands": {"NMe2": "dimethylamido"}, "about": "Each species is calculated as one uncharged molecule in vacuum, in its lowest form found, whatever its form in a real solid, liquid or vapour. Molecules are chosen to fill series, and some have never been made.", "series": ["Loss of NMe2 from MH(NMe2)2 as a radical, in the gas", "Loss of X from GaHX2 as a radical, in the gas", "Loss of NMe2 from Ga(NMe2)2Z as a radical, in the gas", "Loss of NMe2 from Ga(NMe2)ₙH₃₋ₙ as a radical, in the gas"], "method": {"program": "Our DFT code, in Gaussian basis sets, with all electrons and scalar relativity (X2C).", "structures": "Shapes, conformers and spins were searched with the learned potential OrbMol-v2. The lowest few of each spin were then relaxed in PBE0-D3(BJ), which also gave the harmonic vibrations. That used x2c-TZVPPall on C and H, and the energies' basis on other atoms.", "energies": "Single points on those structures, each with a search for lower electronic states, in x2c-TZVPPall (quadruple zeta from K on) with added diffuse functions, and with no counterpoise correction. Open shells are unrestricted, and so is a singlet where that lowers it. Each species has the spin that is lowest in ωB97M-V, which is the main method. ωB97M(2) is a double hybrid.", "CCSD(T)": "On restricted Hartree–Fock orbitals, in x2c-TZVPPall, plus MP2's change on going to x2c-QZVPPall with added diffuse functions. Hf to Hg instead have cc-pwCVTZ-PP and cc-pwCVQZ-PP, with core potentials. The valence is correlated, with any shells just under it, and the rest is frozen. It isn't extrapolated to a complete basis.", "ωB97M-V in PySCF": "A repeat in a second code, PySCF, on the same structures, in def2-TZVPPD, which has core potentials beyond Kr and otherwise no relativity.", "thermal_terms": "An ideal gas at 1 bar, of rigid rotors with PBE0-D3(BJ)'s unscaled harmonic vibrations. The entropy of modes under about 100 cm⁻¹ is damped by Grimme's formula. Only one conformer counts, so entropies and free energies of floppy molecules are rough. All the methods share these terms, and the spin–orbit shift.", "charges_and_bond_orders": "Intrinsic charges and spin populations come from our DFT code's own form of intrinsic atomic orbitals, and bond orders are Wiberg–Mayer indices in similar orbitals.", "spin_orbit_coupling": "Only degenerate radicals' first-order lowering is counted, from their PBE0 orbitals, or for a free atom from our DFT code's built-in PBE atom."}, "check_against_measurements": "This reaction counts as unchecked, as the check had too few cases like it. On 36 measured main-group bond enthalpies (nearly all to H, halogens or alkyls, and none of them to Ga or In), ωB97M-V is off by a mean of 10 kJ/mol (3.1%), and passes the marks that were set beforehand.", "check_of_the_search": "Of 139 random reactions that were searched again, with 2.5 times the effort and other random starts, 0 of 263 species and 2 of 32 saddles came out over 4 kJ/mol lower. The largest fall in a barrier was 41 kJ/mol (13%). The reaction enthalpies moved by a mean of 0.1 kJ/mol (0.04%). That leaves out 1 whose repeat hadn't ended.", "products_less_reactants": {"enthalpy_at_298_K_kJ_per_mol": {"ωB97M-V": 312.1, "PBE0-D3(BJ)": 298.4, "r²SCAN-D4": 285.5, "ωB97M(2)": 320.7, "CCSD(T)": 323.4, "ωB97M-V in PySCF": 315.6}, "agreement": "The 6 values agree on its sign. They span 38 kJ/mol, or 12% of ωB97M-V's.", "its_parts_kJ_per_mol": {"ωB97M-V electronic energy": 326.3, "spin–orbit shift": 0.0, "PBE0-D3(BJ) zero-point energy": -16.4, "heating to 298 K": 2.1}, "PBE0-D3(BJ)_entropy_at_298_K_J_per_mol_K": 189, "ωB97M-V_Gibbs_energy_at_1_bar_kJ_per_mol": {"298 K": 256, "500 K": 216, "700 K": 177}, "D3(BJ)_dispersion's_part_of_PBE0's_value_kJ_per_mol": 10.1}, "the_broken_bond_in_PBE0-D3(BJ)": {"ligand": "NMe2", "distances_Å": {"Ga–N": 1.815}, "bond_order": 0.98, "relaxed_force_constant_N_per_m": 363, "ligand's_intrinsic_charge_e": -0.3, "ligand's_Bader_charge_e": -0.55, "electronic_energy_to_part_the_unrelaxed_fragments_kJ_per_mol": 317, "their_relaxation_afterwards_kJ_per_mol": {"the rest": -4, "the ligand": -2}}, "ceilings_on_the_rate": {"method": "A rough ceiling, as no path was searched: the equilibrium constant, times the rate at which the two products would rejoin if every collision of hard spheres 5 Å across did so, and at most kT/h. A barrier to rejoining, a change of spin or the need to line up makes the real rate lower, perhaps by powers of ten. It's the forward rate alone, in the high-pressure limit, so a small molecule at a reactor's pressure can be far slower, and a surface far faster. The rates aren't checked against measurements, and an error of 10 kJ/mol changes one 8-fold at 300 °C. The methods share their entropies, whose error can be tenfold too, and isn't in the spread.", "200 °C": {"log10_of_the_rate_per_s": {"ωB97M-V": -14.6, "PBE0-D3(BJ)": -13.1, "r²SCAN-D4": -11.7, "ωB97M(2)": -15.6, "CCSD(T)": -15.9}, "spread_across_methods_in_powers_of_ten": 4.2, "in_ωB97M-V": {"set_by": "the products' parting", "ΔH_kJ_per_mol": 311, "log10_of_the_prefactor_of_exp(−ΔH/RT)_per_s": 19.7}}, "300 °C": {"log10_of_the_rate_per_s": {"ωB97M-V": -8.6, "PBE0-D3(BJ)": -7.4, "r²SCAN-D4": -6.2, "ωB97M(2)": -9.4, "CCSD(T)": -9.6}, "spread_across_methods_in_powers_of_ten": 3.5, "in_ωB97M-V": {"set_by": "the products' parting", "ΔH_kJ_per_mol": 310, "log10_of_the_prefactor_of_exp(−ΔH/RT)_per_s": 19.7}}, "400 °C": {"log10_of_the_rate_per_s": {"ωB97M-V": -4.4, "PBE0-D3(BJ)": -3.3, "r²SCAN-D4": -2.3, "ωB97M(2)": -5.1, "CCSD(T)": -5.3}, "spread_across_methods_in_powers_of_ten": 2.9, "in_ωB97M-V": {"set_by": "the products' parting", "ΔH_kJ_per_mol": 309, "log10_of_the_prefactor_of_exp(−ΔH/RT)_per_s": 19.6}}}, "species": [{"species": "GaH(NMe2)2", "name": "bis(dimethylamido)hydridogallium", "formula": "C4H13GaN2", "spin": "singlet", "starts_relaxed": {"by the learned potential": 32, "by DFT, until clearly higher": 1}, "in_PBE0-D3(BJ)": {"bonds_to_the_centre": [{"ligand": "H", "count": 1, "distances_Å": {"Ga–H": 1.542}, "bond_order": 0.93, "relaxed_force_constant_N_per_m": 236, "ligand's_intrinsic_charge_e": -0.15}, {"ligand": "NMe2", "count": 2, "distances_Å": {"Ga–N": 1.815}, "bond_order": 0.98, "relaxed_force_constant_N_per_m": 363, "ligand's_intrinsic_charge_e": -0.3}], "angles_degrees": {"H–Ga–N": [119], "N–Ga–N": [122]}, "centre's_charge_e": {"intrinsic": 0.75, "Bader": 1.47}, "dipole_moment_D": 0.51, "highest_filled_level_eV": -5.77, "orbital_gap_eV": 5.46, "zero_point_energy_kJ_per_mol": 448.6, "entropy_at_298_K_J_per_mol_K": 423, "strongest_harmonic_infrared_bands_[cm⁻¹,km/mol]": [[1015, 198], [1245, 143], [2021, 124], [2969, 491], [2999, 216]], "atoms_Å": "Ga 0.000 0.000 0.000; H -0.989 -0.763 0.904; C 0.945 2.698 -0.569; N 0.273 1.770 0.299; C -0.207 2.388 1.507; H 0.307 3.569 -0.779; H 1.877 3.083 -0.130; H 1.189 2.240 -1.527; H -0.748 1.669 2.124; H 0.614 2.796 2.115; H -0.890 3.222 1.287; C 1.974 -0.447 -2.098; N 0.850 -0.901 -1.327; C 0.413 -2.219 -1.709; H 2.365 0.494 -1.712; H 2.794 -1.178 -2.063; H 1.722 -0.299 -3.159; H 1.224 -2.954 -1.616; H -0.413 -2.553 -1.077; H 0.066 -2.251 -2.752"}}, {"species": "GaH(NMe2)", "name": "(dimethylamido)hydridogallium", "formula": "C2H7GaN", "spin": "doublet", "⟨S²⟩_in_ωB97M-V": 0.753, "starts_relaxed": {"by the learned potential": 24, "by DFT, until clearly higher": 1}, "in_PBE0-D3(BJ)": {"bonds_to_the_centre": [{"ligand": "H", "count": 1, "distances_Å": {"Ga–H": 1.584}, "bond_order": 0.93, "relaxed_force_constant_N_per_m": 186, "ligand's_intrinsic_charge_e": -0.14}, {"ligand": "NMe2", "count": 1, "distances_Å": {"Ga–N": 1.825}, "bond_order": 1.08, "relaxed_force_constant_N_per_m": 343, "ligand's_intrinsic_charge_e": -0.27}], "angles_degrees": {"H–Ga–N": [116]}, "centre's_charge_e": {"intrinsic": 0.4, "Bader": 0.87}, "centre's_intrinsic_spin_population": 0.83, "dipole_moment_D": 0.79, "highest_filled_level_eV": -5.61, "orbital_gap_eV": 3.25, "zero_point_energy_kJ_per_mol": 229.5, "entropy_at_298_K_J_per_mol_K": 333, "strongest_harmonic_infrared_bands_[cm⁻¹,km/mol]": [[555, 77], [1006, 98], [1789, 201], [2978, 210], [3012, 91]], "atoms_Å": "Ga 0.000 0.000 0.000; H -0.740 -0.486 1.314; C 0.934 2.440 -1.244; N 0.278 1.799 -0.135; C -0.144 2.723 0.888; H 0.274 3.167 -1.738; H 1.240 1.705 -1.990; H 1.831 2.986 -0.921; H 0.709 3.275 1.307; H -0.852 3.465 0.493; H -0.635 2.195 1.707"}}, {"species": "NMe2", "name": "dimethylaminyl radical", "formula": "C2H6N", "smiles": "C[N]C", "spin": "doublet", "⟨S²⟩_in_ωB97M-V": 0.754}], "run_times": ["search over shapes, conformers and spins, with the learned potential OrbMol-v2, 3 runs (9 to 20 atoms): 11 to 120 s each on 4 vCPUs (AMD EPYC).", "PBE0-D3(BJ) relaxations and vibrations, in our DFT code (20 atoms): 164 s on 8 vCPUs (AMD EPYC).", "single points in four functionals, with PBE0's charges and bond orders, in our DFT code (20 atoms): 138 s on 8 vCPUs (AMD EPYC).", "PBE0-D3(BJ) relaxations and vibrations, in our DFT code, 2 runs (9 to 11 atoms): 16 to 124 s each on 4 vCPUs (AMD EPYC).", "single points in four functionals, with PBE0's charges and bond orders, in our DFT code, 2 runs (9 to 11 atoms): 31 to 82 s each on 4 vCPUs (AMD EPYC).", "CCSD(T) in a triple-zeta basis, and MP2 in a quadruple-zeta one, in our DFT code, 2 runs (11 to 20 atoms): 95 to 366 s each on 16 vCPUs (AMD EPYC).", "CCSD(T) in a triple-zeta basis, and MP2 in a quadruple-zeta one, in our DFT code (9 atoms): 28 s on 8 vCPUs (AMD EPYC).", "PBE0-D3(BJ) single points of the two unrelaxed fragments, in our DFT code (11 atoms): 13 s on 4 vCPUs (AMD EPYC)."]}